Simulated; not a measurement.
{"formula": "MgPtTaO6", "space_group": "P4_2nm", "property": "magnetic ground state among collinear orders", "method": {"name": "r²SCAN", "program": "dft", "known_error": "On oxides and halides that come out as metals without a U in our tests, it told rightly whether a magnet has a net moment or is an antiferromagnet in 25 of 44, and gave moments to 32 of 38 that have no magnetic order. Its competing phases and elements may have used one too. Put on one zero, their energies agreed within 0.13 meV per atom in nine of ten, but about one magnetic run in fifty ended in another state."}, "notes": ["The moments are spins alone, and a site's is that within a sphere whose radius is about 0.4 of its atom's shortest bond.", "A label such as O1 counts that element's sites, in the structure's order.", "The values with spin–orbit coupling rest on a further run, with no atom moved and the spins started along c. All the others leave it out.", "Without a U, r²SCAN can turn an insulating oxide or halide with moments into a metal.", "r²SCAN can give a metal moments that are too large, or that the real one lacks, and can choose the wrong order."], "caution": "Some of these results are doubtful; see the notes after them.", "structure": {"cell": {"a": 4.663, "c": 9.233}, "sites": [["Mg", "2a", 0, 0, 0], ["Pt", "2a", 0, 0, 0.3316], ["Ta", "2a", 0, 0, 0.669], ["O", "4c", 0.1888, 0.1888, 0.4996], ["O", "4c", 0.1979, 0.1979, 0.1715], ["O", "4c", 0.2036, 0.2036, 0.8243]], "relaxed_in": "r²SCAN", "starting_structure": "a calculated one from the Alexandria database"}, "values": {"magnetic_order": "ferromagnetic", "kind_of_order_is_decided_in_this_method": true, "net_moment_μB_per_formula_unit": 1.0, "magnetisation_T": 0.12, "site_moments_μB": {"Pt": 0.29, "O1": 0.09, "O2": 0.12, "O3": 0.09}, "spin_polarisation_at_fermi_level_percent": -79, "with_spin_orbit": {"sizes_of_spin_moments_μB": {"Pt": 0.2}, "net_spin_moment_μB_per_formula_unit": 0.68}, "without_it_on_the_same_k_points": {"sizes_of_spin_moments_μB": {"Pt": 0.29}, "net_spin_moment_μB_per_formula_unit": 1.0}, "list_of_orders": [{"order": "parallel spins", "energy_meV_per_magnetic_atom": 0}, {"order": "spins opposed in 1/4 of the Pt–Pt pairs at 4.66 Å and 1/4 at 5.67 Å", "energy_meV_per_magnetic_atom": 7.4}, {"order": "spins opposed in none of the Pt–Pt pairs at 4.66 Å and half at 5.67 Å", "energy_meV_per_magnetic_atom": 11.4}, {"order": "spins opposed in none of the Pt–Pt pairs at 4.66 Å and all at 5.67 Å", "energy_meV_per_magnetic_atom": 21}, {"order": "spins opposed in all of the Pt–Pt pairs at 4.66 Å and half at 5.67 Å (0.2 μB on Pt)", "energy_meV_per_magnetic_atom": 22}]}, "ground_state": {"method": "r²SCAN", "program": "dft", "energy_above_hull_meV_per_atom": 78}, "notes_on_the_results": {"notes": ["By their coarse meshes of k-points, the list's energies can be several meV off.", "The polarisation is averaged over about 0.1 eV, and is negative since it favours the minority spin.", "This is the lowest state found from nine collinear starts. The list's distances and energies, per Pt, are from rougher runs with fewer k-points, on the structure relaxed from parallel spins. With the two compared states relaxed and with the full k-points, the best other state lies 5.4 meV per Pt higher. The list leaves out further states, from +23 up.", "The majority spin has a gap of 1.93 eV, with the Fermi level within 0.05 eV of its lower edge.", "Spin–orbit coupling takes the ground state's density of states at the Fermi level from 0.27 to 0.47 per eV per atom."]}}